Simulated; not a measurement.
{"formula": "Mn2RuTe6", "space_group": "P-31m", "property": "Mössbauer parameters", "of": {"nucleus": "99Ru"}, "method": {"name": "r²SCAN+rVV10", "program": "dft", "known_error": "In our tests its isomer shifts missed 11 measured ones by 0.06 mm/s on average, of a range of 1.9."}, "notes": ["The parameters are for atoms at rest. Velocities are for the γ ray of 89.4 keV. The coupling is eQVzz, for the excited level's tabulated quadrupole moment Q of +231 mb (Stone, IAEA, INDC(NDS)-0833, 2021).", "The hyperfine field rests on the calculated magnetic order, leaves out its orbital and dipolar parts, which can be as large, and isn't given as a value. In our tests on two oxides, with parallel spins, it was 0.9 and 2.9 times the measured one.", "The isomer shift is against Ru metal, from the density at the nucleus by a straight line that is fitted to the measured shifts of 11 sites. Four of those are complex ions, which we calculated in salts of our own choice. We haven't compared this nucleus's calculated couplings with measured ones.", "Spin–orbit coupling is left out, which can move the gradients at and beside Te. In our tests it moved some heavy elements' by next to nothing, and Bi's in Bi₂Se₃ by over half.", "The gradients are those of the magnetic state, whose order, uneven filling of the orbitals or slight distortion can give a site a gradient or an asymmetry that the structure's symmetry forbids.", "The remaining notes are on the crystal's structure and ground state.", "r²SCAN+rVV10 can give a metal moments that are too large, or that the real one lacks, and can choose the wrong order."], "caution": "The crystal's structure or ground state is in some doubt; see the notes after the results.", "structure": {"cell": {"a": 6.773, "c": 5.783}, "sites": [["Mn", "2c", "1/3", "2/3", 0], ["Ru", "1a", 0, 0, 0], ["Te", "6k", 0.3274, 0, 0.2529]], "relaxed_in": "r²SCAN+rVV10", "starting_structure": "a calculated one from the Alexandria database"}, "values": {"sites": {"Ru": {"isomer_shift_mm_per_s": -0.58, "quadrupole_coupling_mm_per_s": 0.05, "Vzz_1e21_V_per_m2": 0.68, "asymmetry": 0, "Vzz_axis": "along c", "contact_hyperfine_field_T": null}}}, "ground_state": {"method": "r²SCAN+rVV10", "program": "dft", "energy_above_hull_meV_per_atom": 102, "magnetic_order": "antiferromagnetic", "kind_of_order_is_decided_in_this_method": false}, "notes_on_the_results": {"notes": ["At Ru the calculation gives a contact hyperfine field of size 26.6 T.", "By Löwdin's projections, Ru's d orbitals hold 7.49 electrons, and dxy + dx²−y² − (dxz + dyz)/2 − dz² is +0.01, with z along the axis of Vzz. These counts move charge from anions to cations, so they compare only between sites with like neighbours, and to about 0.03 electron. A positive imbalance makes Vzz more positive, but uneven p orbitals, which aren't counted, often outweigh it.", "The remaining notes are on the crystal's structure and ground state.", "The magnetic order is undecided, since the lowest states are too close to rank with confidence.", "Against the structure on which the magnetic orders were first compared, the lowest one's relaxation strains the crystal by up to 2.3%."]}, "run_times": {"this_property": ["r²SCAN+rVV10 single point with electric field gradients, 2 runs (18 atoms, spin-polarised): 39 s (320 k-points) and 60 s (600 k-points) on 16 vCPUs (AMD EPYC).", "r²SCAN+rVV10 single point (18 atoms, 320 k-points, spin-polarised): 46 s on 16 vCPUs (AMD EPYC).", "Together these used 39 vCPU-minutes."]}}